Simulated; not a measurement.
{"formula": "Ni3Pt4Zn2", "space_group": "C2/m", "property": "plasma frequency and Fermi velocity", "method": {"name": "r²SCAN", "program": "The DFT code and BoltzTraP2 26.3.1", "known_error": "In our tests on 28 metals, its plasma frequencies missed the measured ones by 13% in the median and were mostly too high, most of all in the magnets Fe and FeSn, at 1.7 and 2.6 times the measured."}, "notes": ["BoltzTraP2 interpolated the bands from 10226 irreducible k-points. The sums over the Fermi surface are at 300 K, without spin–orbit coupling. The plasma frequency is Drude's, unscreened. All electrons are taken to have one mean free path λ, which isn't calculated. Correlations that make electrons heavier are left out.", "These are the figures of the magnetic order that is given, and can change much with that order.", "The remaining notes are on the crystal's structure and ground state.", "r²SCAN can give a metal moments that are too large, or that the real one lacks, and can choose the wrong order."], "structure": {"cell": {"a": 8.184, "b": 3.832, "c": 7.953, "beta": 105.45}, "sites": [["Ni", "2a", 0, 0, 0], ["Ni", "4i", 0.339, 0, 0.4512], ["Pt", "4i", 0.0107, 0, 0.3355], ["Pt", "4i", 0.3379, 0, 0.1117], ["Zn", "4i", 0.3254, 0, 0.7718]], "relaxed_in": "r²SCAN", "starting_structure": "a calculated one from the Alexandria database"}, "values": {"plasma_frequency_eV": 4.52, "rms_fermi_velocity_1e5_m_per_s": 4.41, "resistivity_times_mean_free_path_1e-16_ohm_m2": 14.0, "lowest_plasma_frequency_eV": 4.28, "highest_plasma_frequency_eV": 4.9, "resistivity_times_mean_free_path_along_best_axis_1e-16_ohm_m2": 12.7, "resistivity_times_mean_free_path_along_worst_axis_1e-16_ohm_m2": 15.5, "spin_polarisation_of_current_percent": 64}, "ground_state": {"method": "r²SCAN", "program": "dft", "energy_above_hull_meV_per_atom": 46, "magnetic_order": "ferromagnetic"}, "notes_on_the_results": {"notes": ["The plasma frequency is 4.90 eV at 3° from [10−1], 4.36 along [101] and 4.28 along b, with a root mean square of 4.52.", "The resistivity times λ is 12.7 × 10⁻¹⁶ Ω m² at 10° from c, 13.9 along b and 15.5 at 10° from the normal to the bc plane, with a harmonic mean of 14.0.", "The mean plasma frequency is 4.09 eV for the majority spin and 1.93 eV for the minority spin, which add in squares. In these sums the two spins have 0.16 and 0.37 states per eV and atom, with root-mean-square velocities of 7.25 and 2.25 × 10⁵ m/s. With one relaxation time, the current's spin polarisation is 64%, in favour of the majority spin."]}, "run_times": {"this_property": ["r²SCAN single point with band energies, 36 runs (9 atoms, 768 k-points, spin-polarised): from 37 s (bands at 164 k-points) to 69 s (bands at 320 k-points) on 16 vCPUs, summing to 32 min.", "BoltzTraP2, band interpolation and Boltzmann transport, 3 runs (9 atoms, 14 bands): from 19 s (164 irreducible k-points) to 22 s (1,214 irreducible k-points) on 4 vCPUs (AMD EPYC), summing to 61 s.", "BoltzTraP2, band interpolation and Boltzmann transport, 2 runs (9 atoms, 14 bands): 2.6 min (3,924 irreducible k-points) and 4.5 min (10,226 irreducible k-points) on 32 vCPUs.", "Together these used 12 vCPU-hours."]}}